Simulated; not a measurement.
{"material": "MgS/In₀.₁₈₇₅Ga₀.₈₁₂₅As on MgS(110)", "family": "junctions between semiconductors of different families", "design": {"substrate": "MgS", "face": "110", "first": "MgS", "second": "In0.1875Ga0.8125As"}, "junction": "MgS/In₀.₁₈₇₅Ga₀.₈₁₂₅As on MgS(110)", "substrate": "MgS", "face": "110", "method": "VASP. Each layer is strained to the substrate's lattice and relaxed in r²SCAN+rVV10. Its band edges are HSE06's, plus the shift that spin–orbit coupling gives the valence edge in r²SCAN. A superlattice of the two, relaxed in r²SCAN, lines them up. An alloy's conduction edge is the centre of its lowest unfolded valley. Its valence edge comes from the centre of its cell's three top levels, split again by the standard three-band formula, with its parents' calculated splitting under this strain and the cell's own strength of spin–orbit coupling.", "check_against_measurements": {"summary": "Against 14 measured junctions between families, the barrier for holes missed by 0.38 eV on average and by up to 0.75. Ten have germanium or its tin alloy as one side, six of them from one laboratory, and all ten steps came out too large in size. Only two join a III–V to a II–VI, and both came out about 0.2 eV too small. The other two, with silicon and copper chloride, came out 0.6 eV too small, and silicon-rich layers were left out of these rules after that was seen. Ten were measured on (001), where the offset depends on the interface's make-up, and all were calculated on (110). Barriers for electrons missed by 0.34 on average, their changes were no better than predicting none, and the gaps weren't scored.", "properties": {"barrier for holes": {"bar": "missed, with values 0.38 eV off on average against a bar of 0.34, though its error in a change is 0.17 where predicting no change has 0.49", "least_change_taken_as_resolved": "0.65 eV"}}, "failed": {"barrier for electrons": "an error in a change of 0.34 eV, against a bar of 0.17 and 0.33 for predicting no change"}}, "limits": "The atoms are at rest and the interfaces abrupt. Each layer is taken as coherent and uniform, whether or not it could be grown so. This method's gaps are mostly too small, by up to about 0.3 eV in cubic III–V compounds, 0.5 in cubic II–VI ones and 0.9 in ZnO, so it can close a narrow gap that is really open. Real interfaces between families mix and dope each other, which is left out. Against the centre of the top levels in cells of 256 atoms, in r²SCAN without spin–orbit coupling, an alloy's valence edge was mostly within 0.04 eV, but up to 0.12 too low in alloys of very unlike anions, whose highest, partly localised level lay up to 0.18 above it. The small cell also mixes the valleys, so the conduction edge can lie 0.3 eV above the cell's lowest level, and is then uncertain by about 0.1.", "definition": "A barrier is the step in energy that a carrier meets in passing from the first layer into the second, as the mean of the superlattice's two interfaces. For electrons it is the second layer's conduction edge less the first's, and for holes the first layer's valence edge less the second's.", "barriers_eV": {"HSE06": {"electrons": -0.71, "holes": -2.701}, "HSE06 with spin–orbit coupling": {"electrons": -0.71, "holes": -2.77}}, "alignment_as_calculated": "of type I, with both carriers in the second layer", "first_layer": {"material": "MgS", "cell": "four atoms", "unstrained_a_by_Vegards_law_A": 5.647, "mean_strain_in_plane_percent": 0.0, "strain_along_growth_axis_percent": -0.09, "mean_tensile_stress_in_plane_GPa": -0.1, "mean_bond_lengths_A": {"Mg–S": 2.444}, "band_gap_eV": {"HSE06": 4.562, "HSE06 with spin–orbit coupling": 4.539}, "HSE06_valleys_above_conduction_edge_eV": {"Γ": [0.0], "X": [0.28, 0.28, 0.28], "Δ": [0.49, 0.49, 0.49], "L": [1.71, 1.71, 1.71, 1.71]}, "r2SCAN_splitting_of_top_two_valence_bands_eV": 0.004, "structure_before_relaxing": {"cell_A": [[3.993, 0.0, 0.0], [0.0, 5.647, 0.0], [0.0, 0.0, 3.993]], "symbols": ["Mg", "S", "Mg", "S"], "positions_A": [[0.0, 0.0, 0.998], [0.0, 1.412, 2.995], [1.997, 2.824, 2.995], [1.997, 4.235, 0.998]]}, "structure_after_relaxing": {"cell_A": [[3.993, 0.0, 0.0], [0.0, 5.647, 0.0], [0.0, 0.0, 3.989]], "symbols": ["Mg", "S", "Mg", "S"], "positions_A": [[-0.0, -0.001, 0.997], [0.0, 1.412, 2.992], [1.997, 2.823, 2.992], [1.997, 4.236, 0.997]]}}, "second_layer": {"material": "In0.1875Ga0.8125As", "cell": "one special quasirandom structure of 32 atoms", "unstrained_a_by_Vegards_law_A": 5.733, "mean_strain_in_plane_percent": -1.5, "strain_along_growth_axis_percent": 0.97, "mean_tensile_stress_in_plane_GPa": -2.3, "mean_bond_lengths_A": {"Ga–As": 2.441, "In–As": 2.582}, "band_gap_eV": {"HSE06": 1.151, "HSE06 with spin–orbit coupling": 1.059}, "HSE06_valleys_above_conduction_edge_eV": {"Γ": [0.0], "L": [0.6, 0.6, 0.36, 0.36], "X": [0.82, 0.82, 0.62], "Δ": [0.82, 0.82, 0.62]}, "splitting_of_top_two_valence_bands_from_its_parents_under_this_strain_eV": 0.099, "small_cells_own_highest_level_above_the_valence_edge_eV": 0.011, "structure_before_relaxing": {"cell_A": [[7.986, 0.0, 0.0], [0.0, 11.294, 0.0], [0.0, 0.0, 8.182]], "symbols": ["In", "As", "Ga", "As", "Ga", "As", "Ga", "As", "In", "As", "Ga", "As", "Ga", "As", "Ga", "As", "Ga", "As", "Ga", "As", "Ga", "As", "Ga", "As", "In", "As", "Ga", "As", "Ga", "As", "Ga", "As"], "positions_A": [[0.0, 0.0, 1.023], [0.0, 1.412, 3.068], [1.997, 2.824, 3.068], [1.997, 4.235, 1.023], [0.0, 0.0, 5.113], [0.0, 1.412, 7.159], [1.997, 2.824, 7.159], [1.997, 4.235, 5.113], [0.0, 5.647, 1.023], [0.0, 7.059, 3.068], [1.997, 8.47, 3.068], [1.997, 9.882, 1.023], [0.0, 5.647, 5.113], [0.0, 7.059, 7.159], [1.997, 8.47, 7.159], [1.997, 9.882, 5.113], [3.993, 0.0, 1.023], [3.993, 1.412, 3.068], [5.99, 2.824, 3.068], [5.99, 4.235, 1.023], [3.993, 0.0, 5.113], [3.993, 1.412, 7.159], [5.99, 2.824, 7.159], [5.99, 4.235, 5.113], [3.993, 5.647, 1.023], [3.993, 7.059, 3.068], [5.99, 8.47, 3.068], [5.99, 9.882, 1.023], [3.993, 5.647, 5.113], [3.993, 7.059, 7.159], [5.99, 8.47, 7.159], [5.99, 9.882, 5.113]]}, "structure_after_relaxing": {"cell_A": [[7.986, 0.0, 0.0], [0.0, 11.294, 0.0], [0.0, 0.0, 8.186]], "symbols": ["In", "As", "Ga", "As", "Ga", "As", "Ga", "As", "In", "As", "Ga", "As", "Ga", "As", "Ga", "As", "Ga", "As", "Ga", "As", "Ga", "As", "Ga", "As", "In", "As", "Ga", "As", "Ga", "As", "Ga", "As"], "positions_A": [[0.0, 0.019, 1.023], [-0.0, 1.459, 3.178], [2.015, 2.806, 3.12], [1.996, 4.05, 1.023], [0.0, 0.017, 5.116], [0.0, 1.459, 7.055], [2.015, 2.806, 7.112], [2.011, 4.251, 5.116], [-0.0, 5.663, 1.023], [-0.0, 7.13, 3.163], [2.009, 8.507, 3.12], [2.081, 9.788, 1.023], [0.0, 5.662, 5.116], [-0.0, 7.13, 7.07], [2.009, 8.507, 7.113], [1.996, 9.924, 5.116], [3.993, -0.007, 1.023], [3.993, 1.373, 3.082], [5.971, 2.806, 3.12], [5.99, 4.05, 1.023], [3.993, 0.015, 5.116], [3.993, 1.373, 7.151], [5.971, 2.806, 7.112], [5.975, 4.251, 5.116], [3.993, 5.663, 1.023], [3.993, 7.109, 3.175], [5.977, 8.507, 3.12], [5.905, 9.788, 1.023], [3.993, 5.662, 5.116], [3.993, 7.109, 7.057], [5.977, 8.507, 7.113], [5.99, 9.924, 5.116]]}}, "superlattice_before_relaxing": {"cell_A": [[7.986, 0.0, 0.0], [0.0, 11.294, 0.0], [0.0, 0.0, 32.33]], "symbols": ["Mg", "S", "Mg", "S", "Mg", "S", "Mg", "S", "Mg", "S", "Mg", "S", "Mg", "S", "Mg", "S", "Mg", "S", "Mg", "S", "Mg", "S", "Mg", "S", "Mg", "S", "Mg", "S", "Mg", "S", "Mg", "S", "Mg", "S", "Mg", "S", "Mg", "S", "Mg", "S", "Mg", "S", "Mg", "S", "Mg", "S", "Mg", "S", "Mg", "S", "Mg", "S", "Mg", "S", "Mg", "S", "Mg", "S", "Mg", "S", "Mg", "S", "Mg", "S", "In", "As", "Ga", "As", "Ga", "As", "Ga", "As", "In", "As", "Ga", "As", "Ga", "As", "Ga", "As", "Ga", "As", "Ga", "As", "Ga", "As", "Ga", "As", "In", "As", "Ga", "As", "Ga", "As", "Ga", "As", "In", "As", "Ga", "As", "Ga", "As", "Ga", "As", "In", "As", "Ga", "As", "Ga", "As", "Ga", "As", "Ga", "As", "Ga", "As", "Ga", "As", "Ga", "As", "In", "As", "Ga", "As", "Ga", "As", "Ga", "As"], "positions_A": [[7.986, 11.293, 0.997], [7.986, 1.412, 2.992], [1.997, 2.823, 2.992], [1.997, 4.236, 0.997], [7.986, 11.293, 4.987], [7.986, 1.412, 6.981], [1.997, 2.823, 6.981], [1.997, 4.236, 4.987], [7.986, 11.293, 8.976], [7.986, 1.412, 10.971], [1.997, 2.823, 10.971], [1.997, 4.236, 8.976], [7.986, 11.293, 12.966], [7.986, 1.412, 14.96], [1.997, 2.823, 14.96], [1.997, 4.236, 12.966], [7.986, 5.646, 0.997], [7.986, 7.059, 2.992], [1.997, 8.47, 2.992], [1.997, 9.883, 0.997], [7.986, 5.646, 4.987], [7.986, 7.059, 6.981], [1.997, 8.47, 6.981], [1.997, 9.883, 4.987], [7.986, 5.646, 8.976], [7.986, 7.059, 10.971], [1.997, 8.47, 10.971], [1.997, 9.883, 8.976], [7.986, 5.646, 12.966], [7.986, 7.059, 14.96], [1.997, 8.47, 14.96], [1.997, 9.883, 12.966], [3.993, 11.293, 0.997], [3.993, 1.412, 2.992], [5.99, 2.823, 2.992], [5.99, 4.236, 0.997], [3.993, 11.293, 4.987], [3.993, 1.412, 6.981], [5.99, 2.823, 6.981], [5.99, 4.236, 4.987], [3.993, 11.293, 8.976], [3.993, 1.412, 10.971], [5.99, 2.823, 10.971], [5.99, 4.236, 8.976], [3.993, 11.293, 12.966], [3.993, 1.412, 14.96], [5.99, 2.823, 14.96], [5.99, 4.236, 12.966], [3.993, 5.646, 0.997], [3.993, 7.059, 2.992], [5.99, 8.47, 2.992], [5.99, 9.883, 0.997], [3.993, 5.646, 4.987], [3.993, 7.059, 6.981], [5.99, 8.47, 6.981], [5.99, 9.883, 4.987], [3.993, 5.646, 8.976], [3.993, 7.059, 10.971], [5.99, 8.47, 10.971], [5.99, 9.883, 8.976], [3.993, 5.646, 12.966], [3.993, 7.059, 14.96], [5.99, 8.47, 14.96], [5.99, 9.883, 12.966], [7.986, 0.019, 16.981], [7.986, 1.459, 19.135], [2.015, 2.806, 19.078], [1.996, 4.05, 16.981], [0.0, 0.017, 21.074], [0.0, 1.459, 23.013], [2.015, 2.806, 23.07], [2.011, 4.251, 21.074], [7.986, 5.663, 16.981], [7.986, 7.13, 19.121], [2.009, 8.507, 19.078], [2.081, 9.788, 16.981], [7.986, 5.662, 21.074], [7.986, 7.13, 23.027], [2.009, 8.507, 23.07], [1.996, 9.924, 21.074], [3.993, 11.287, 16.981], [3.993, 1.373, 19.04], [5.971, 2.806, 19.078], [5.99, 4.05, 16.981], [3.993, 0.015, 21.074], [3.993, 1.373, 23.108], [5.971, 2.806, 23.07], [5.975, 4.251, 21.074], [3.993, 5.663, 16.981], [3.993, 7.109, 19.133], [5.977, 8.507, 19.078], [5.905, 9.788, 16.981], [3.993, 5.662, 21.074], [3.993, 7.109, 23.015], [5.977, 8.507, 23.07], [5.99, 9.924, 21.074], [7.986, 0.019, 25.167], [7.986, 1.459, 27.322], [2.015, 2.806, 27.264], [1.996, 4.05, 25.167], [0.0, 0.017, 29.26], [0.0, 1.459, 31.199], [2.015, 2.806, 31.256], [2.011, 4.251, 29.26], [7.986, 5.663, 25.167], [7.986, 7.13, 27.307], [2.009, 8.507, 27.264], [2.081, 9.788, 25.167], [7.986, 5.662, 29.26], [7.986, 7.13, 31.214], [2.009, 8.507, 31.257], [1.996, 9.924, 29.26], [3.993, 11.287, 25.167], [3.993, 1.373, 27.226], [5.971, 2.806, 27.264], [5.99, 4.05, 25.167], [3.993, 0.015, 29.26], [3.993, 1.373, 31.294], [5.971, 2.806, 31.256], [5.975, 4.251, 29.26], [3.993, 5.663, 25.167], [3.993, 7.109, 27.319], [5.977, 8.507, 27.264], [5.905, 9.788, 25.167], [3.993, 5.662, 29.26], [3.993, 7.109, 31.201], [5.977, 8.507, 31.257], [5.99, 9.924, 29.26]]}, "superlattice_after_relaxing": {"cell_A": [[7.986, 0.0, 0.0], [0.0, 11.294, 0.0], [0.0, 0.0, 32.33]], "symbols": ["Mg", "S", "Mg", "S", "Mg", "S", "Mg", "S", "Mg", "S", "Mg", "S", "Mg", "S", "Mg", "S", "Mg", "S", "Mg", "S", "Mg", "S", "Mg", "S", "Mg", "S", "Mg", "S", "Mg", "S", "Mg", "S", "Mg", "S", "Mg", "S", "Mg", "S", "Mg", "S", "Mg", "S", "Mg", "S", "Mg", "S", "Mg", "S", "Mg", "S", "Mg", "S", "Mg", "S", "Mg", "S", "Mg", "S", "Mg", "S", "Mg", "S", "Mg", "S", "In", "As", "Ga", "As", "Ga", "As", "Ga", "As", "In", "As", "Ga", "As", "Ga", "As", "Ga", "As", "Ga", "As", "Ga", "As", "Ga", "As", "Ga", "As", "In", "As", "Ga", "As", "Ga", "As", "Ga", "As", "In", "As", "Ga", "As", "Ga", "As", "Ga", "As", "In", "As", "Ga", "As", "Ga", "As", "Ga", "As", "Ga", "As", "Ga", "As", "Ga", "As", "Ga", "As", "In", "As", "Ga", "As", "Ga", "As", "Ga", "As"], "positions_A": [[7.986, 11.197, 1.003], [7.986, 1.277, 3.01], [1.998, 2.669, 2.941], [1.998, 4.125, 0.95], [7.986, 11.14, 4.976], [7.986, 1.269, 6.951], [1.998, 2.673, 6.932], [1.997, 4.087, 4.936], [7.986, 11.142, 8.932], [7.986, 1.274, 10.908], [1.997, 2.675, 10.911], [1.998, 4.088, 8.922], [7.986, 11.132, 12.879], [7.986, 1.299, 14.83], [2.016, 2.66, 14.884], [2.002, 4.085, 12.902], [7.986, 5.544, 0.997], [7.986, 6.923, 3.005], [1.997, 8.32, 2.944], [1.996, 9.776, 0.952], [7.986, 5.494, 4.977], [7.986, 6.915, 6.957], [1.997, 8.323, 6.933], [1.997, 9.737, 4.938], [7.986, 5.494, 8.943], [7.986, 6.901, 10.937], [1.996, 8.311, 10.906], [1.997, 9.736, 8.924], [7.986, 5.486, 12.935], [7.986, 7.001, 14.864], [2.011, 8.385, 14.889], [1.998, 9.75, 12.873], [3.993, 11.203, 0.974], [3.993, 1.272, 2.996], [5.989, 2.669, 2.941], [5.988, 4.125, 0.95], [3.993, 11.144, 4.977], [3.993, 1.263, 6.965], [5.988, 2.673, 6.932], [5.989, 4.087, 4.936], [3.993, 11.147, 8.962], [3.993, 1.267, 10.962], [5.989, 2.675, 10.911], [5.988, 4.088, 8.922], [3.993, 11.136, 12.954], [3.993, 1.214, 15.003], [5.971, 2.66, 14.884], [5.984, 4.085, 12.902], [3.993, 5.545, 1.007], [3.993, 6.925, 3.011], [5.989, 8.32, 2.944], [5.99, 9.776, 0.953], [3.993, 5.493, 4.977], [3.993, 6.916, 6.953], [5.989, 8.323, 6.933], [5.989, 9.737, 4.938], [3.993, 5.495, 8.934], [3.993, 6.908, 10.919], [5.99, 8.311, 10.906], [5.989, 9.736, 8.924], [3.993, 5.486, 12.903], [3.993, 6.97, 14.841], [5.975, 8.385, 14.889], [5.988, 9.75, 12.873], [7.986, 0.065, 17.086], [7.986, 1.629, 19.156], [2.016, 2.989, 19.12], [1.996, 4.125, 16.983], [0.0, 0.175, 21.1], [-0.0, 1.615, 23.047], [2.014, 2.964, 23.116], [2.01, 4.407, 21.126], [7.986, 5.713, 17.089], [7.986, 7.293, 19.147], [2.009, 8.681, 19.129], [2.09, 9.867, 17.007], [7.986, 5.817, 21.104], [7.986, 7.286, 23.058], [2.01, 8.662, 23.122], [1.996, 10.078, 21.13], [3.993, 11.337, 17.12], [3.993, 1.545, 19.079], [5.97, 2.989, 19.12], [5.99, 4.125, 16.983], [3.993, 0.17, 21.105], [3.993, 1.533, 23.135], [5.972, 2.964, 23.116], [5.976, 4.407, 21.126], [3.993, 5.713, 17.082], [3.993, 7.272, 19.157], [5.977, 8.681, 19.129], [5.897, 9.867, 17.007], [3.993, 5.819, 21.104], [3.993, 7.264, 23.052], [5.976, 8.663, 23.122], [5.99, 10.078, 21.13], [7.986, 0.178, 25.207], [7.986, 1.605, 27.373], [2.015, 2.957, 27.302], [1.996, 4.207, 25.211], [-0.0, 0.193, 29.341], [-0.0, 1.541, 31.353], [1.995, 2.913, 31.21], [2.003, 4.425, 29.281], [7.986, 5.821, 25.201], [7.986, 7.299, 27.334], [2.012, 8.671, 27.309], [2.082, 9.948, 25.212], [7.986, 5.845, 29.29], [7.986, 7.166, 31.331], [1.995, 8.547, 31.226], [1.996, 10.08, 29.317], [3.993, 11.444, 25.185], [3.993, 1.521, 27.239], [5.971, 2.957, 27.302], [5.99, 4.207, 25.211], [3.993, 0.19, 29.286], [3.993, 1.54, 31.304], [5.991, 2.913, 31.21], [5.983, 4.425, 29.281], [3.993, 5.821, 25.211], [3.993, 7.266, 27.368], [5.974, 8.671, 27.309], [5.904, 9.948, 25.212], [3.993, 5.842, 29.332], [3.993, 7.177, 31.354], [5.991, 8.547, 31.226], [5.99, 10.08, 29.317]]}, "run_times": ["r²SCAN+rVV10 relaxation of a strained layer in VASP, 2 runs (4 to 32 atoms): 81 to 1,198 s each on 16 vCPUs (AMD EPYC).", "r²SCAN and HSE06 levels of a strained layer in VASP, 2 runs (4 to 32 atoms): 54 to 2,653 s each on 16 vCPUs (Intel Xeon).", "r²SCAN levels of a strained layer, without and with spin–orbit coupling, in VASP, 2 runs (4 to 32 atoms): 45 to 889 s each on 16 vCPUs (AMD EPYC).", "r²SCAN relaxation of the superlattice in VASP (128 atoms): 3,540 s on 60 vCPUs (AMD EPYC)."]}